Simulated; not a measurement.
{"formula": "SrSb2F12", "space_group": "P-1", "property": "orbital make-up of the electronic states", "method": {"name": "r²SCAN+rVV10, with Löwdin's projections of the states", "program": "our DFT code", "known_error": "In our tests on 61 crystals, our DFT code and VASP agreed within 0.05 eV on a centre and 1 point on a share nine times in ten, but another choice of orbitals often changes a share by 10 to 60% of itself, and typically moves a centre by 0.1 eV, or by 0.3 for an early metal's d and 0.7 for a metal's p."}, "notes": ["Our DFT code projects the states on free atoms' orbitals, made orthogonal by Löwdin's method, and our own script averages over energy, so counts and shares are approximate.", "A shell's centre is the mean energy of the middle 80% of its filled states, over all its element's atoms, and its marks are the means around their 10% and 90% points. Its count includes its share of the bonds, so a formally empty shell has one too.", "What a shell has below the lowest energy that is counted, as in the 2s bands of N, O and F, is left out, so its count can be short.", "Energies are from the valence-band top, and states are counted down to −12 eV, or −17 for Sb 5s. A shell may have gaps between its marks, so its centre is a mean and needn't be a level. Weight in a distant band can pull a mark far out, and the centre too.", "The shares of the highest filled and the lowest empty state are means over any states that are degenerate with them. Those within 0.3 eV can differ, since a flatter band nearby can outweigh that state.", "The rest of the states lies in shells that aren't named, such as most elements' outer s, or in no orbital, as between the atoms. Most metals' empty p shells aren't projected on, so their neighbours' counts and shares take in part of that weight.", "The empty d shell of Sr is projected on for the shares, and not for the counts.", "The d shell of Sr is wide enough to take in part of the neighbours' states, so its weight in the filled states can be too high.", "These states are calculated without spin–orbit coupling, which would split Sb 5p.", "The remaining notes are on the crystal's structure and ground state.", "The gap of a halide in r²SCAN+rVV10 is typically 25 to 35% too narrow, by our tests."], "values": {"filled_shells": {"Sb 5s": {"electrons_per_atom": 0.6, "centre_eV": -6.7, "lower_mark_eV": -6.8, "upper_mark_eV": -6.5}, "Sb 5p": {"electrons_per_atom": 0.8, "centre_eV": -3.56, "lower_mark_eV": -3.9, "upper_mark_eV": -2.0}, "F 2p": {"electrons_per_atom": 5.6, "centre_eV": -1.49, "lower_mark_eV": -3.9, "upper_mark_eV": -0.2}}, "shares_within_0.3_eV_of_the_valence_band_top_percent": {"F 2p": 99, "the rest": 1}, "shares_within_0.3_eV_of_the_conduction_band_bottom_percent": {"Sb 5s": 43, "F 2p": 31, "Sb 5p": 1, "Sr 4d": 1, "the rest": 25}, "shares_of_the_highest_filled_state_percent": {"F 2p": 99, "the rest": 1}, "shares_of_the_lowest_empty_state_percent": {"Sb 5s": 41, "F 2p": 28, "the rest": 30}}, "structure": {"cell": {"a": 4.785, "b": 4.815, "c": 8.762, "alpha": 100.91, "beta": 91.36, "gamma": 97.76}, "sites": [["Sr", "1a", 0, 0, 0], ["Sb", "2i", 0.4114, 0.3062, 0.7246], ["F", "2i", 0.1295, 0.4532, 0.8615], ["F", "2i", 0.1705, 0.9541, 0.717], ["F", "2i", 0.2404, 0.4049, 0.555], ["F", "2i", 0.3041, 0.8594, 0.3833], ["F", "2i", 0.3559, 0.3357, 0.2115], ["F", "2i", 0.4424, 0.7946, 0.0872]], "relaxed_in": "r²SCAN+rVV10", "starting_structure": "a calculated one from the Open Quantum Materials Database"}, "ground_state": {"method": "r²SCAN+rVV10", "program": "our DFT code", "energy_above_hull_meV_per_atom": 0, "magnetic_order": "none"}, "notes_on_the_results": {"notes": ["The remaining notes are on the crystal's structure and ground state.", "The crystal's relaxation began in space group P1 with 15 atoms in the primitive cell, and ended within 0.03 Å of the higher symmetry of space group P-1."]}, "run_times": {"this_property": ["Our DFT code, r²SCAN+rVV10 single point with density of states, 2 runs (15 atoms, 108 k-points, 1,008-point k-mesh for the density of states): 73 to 76 s each on 16 vCPUs (AMD EPYC).", "Of these, the runs added for the analysis of the shells (methods run: r²SCAN+rVV10) used 20 vCPU-minutes.", "Of these, the runs added for the analysis of the band edges (methods run: r²SCAN+rVV10) used 19 vCPU-minutes.", "A calculation may also rest on runs that weren't added for it."]}}